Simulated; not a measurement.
{"formula": "BaSrCuSi3", "space_group": "Fmmm", "property": "orbital make-up of the electronic states", "method": {"name": "r²SCAN, with Löwdin's projections of the states", "program": "our DFT code", "known_error": "In our tests on 61 crystals, our DFT code and VASP agreed within 0.05 eV on a centre and 1 point on a share nine times in ten, but another choice of orbitals often changes a share by 10 to 60% of itself, and typically moves a centre by 0.1 eV, or by 0.3 for an early metal's d and 0.7 for a metal's p."}, "notes": ["Our DFT code projects the states on free atoms' orbitals, made orthogonal by Löwdin's method, and our own script averages over energy, so counts and shares are approximate.", "A shell's centre is the mean energy of the middle 80% of its filled states, over all its element's atoms, and its marks are the means around their 10% and 90% points. Its count includes its share of the bonds, so a formally empty shell has one too.", "Energies are from the Fermi level, and states are counted down to −12 eV, or −17 for Ba 5p and Si 3p. A shell may have gaps between its marks, so its centre is a mean and needn't be a level. Weight in a distant band can pull a mark far out, and the centre too.", "Densities of states are of both spins, and are converged to about 5%, except beside narrow peaks and in dips. Those at the Fermi level are averaged over about 0.1 eV, so beside a steep edge they take in its tail.", "The rest of the states lies in shells that aren't named, such as most elements' outer s, or in no orbital, as between the atoms. Most metals' empty p shells aren't projected on, so their neighbours' counts and shares take in part of that weight.", "The empty d shells of Ba and Sr are projected on for the shares, and not for the counts.", "The d shells of Ba and Sr are wide enough to take in part of the neighbours' states, so their weight at the Fermi level can be too high.", "These states are calculated without spin–orbit coupling, which would split Ba 5p."], "values": {"filled_shells": {"Ba 5p": {"electrons_per_atom": 6.0, "centre_eV": -13.58, "lower_mark_eV": -13.8, "upper_mark_eV": -12.6}, "Cu 3d": {"electrons_per_atom": 9.8, "centre_eV": -3.28, "lower_mark_eV": -3.9, "upper_mark_eV": -2.4}, "Si 3p": {"electrons_per_atom": 3.5, "centre_eV": -2.77, "lower_mark_eV": -6.8, "upper_mark_eV": -0.7}}, "states_at_the_fermi_level_per_eV_per_atom": 0.15, "mean_states_per_eV_per_atom_in_ranges_from_the_fermi_level": {"−1.5 to 0 eV": 0.4, "−0.3 to 0 eV": 0.12, "0 to 0.3 eV": 0.29, "0 to 1.5 eV": 0.34}, "shares_at_the_fermi_level_percent": {"Si 3p": 39, "Ba 5d": 32, "Sr 4d": 15, "Cu 3d": 3, "the rest": 12}, "states_at_the_fermi_level_per_eV_per_atom_of_its_element": {"Ba 5d": 0.28, "Sr 4d": 0.13, "Cu 3d": 0.024, "Si 3p": 0.12}}, "structure": {"cell": {"a": 8.244, "b": 9.677, "c": 14.436}, "sites": [["Ba", "8f", 0.25, 0.25, 0.25], ["Sr", "8h", 0, 0.2437, 0], ["Cu", "8i", 0, 0, 0.3347], ["Si", "8i", 0, 0, 0.1642], ["Si", "16n", 0.2462, 0, 0.4179]], "relaxed_in": "r²SCAN", "starting_structure": "a calculated one from the Open Quantum Materials Database"}, "ground_state": {"method": "r²SCAN", "program": "our DFT code", "energy_above_hull_meV_per_atom": 18, "magnetic_order": "none"}, "notes_on_the_results": {"notes": ["Within 1.5 eV of the Fermi level the density of states, per eV and atom and averaged over about 0.1 eV, is highest (0.64) at −0.80 eV. It stays above half of that from −2.78 to −0.33 eV, which reaches beyond those 1.5 eV. Within 1.5 eV of the Fermi level it is lowest (0.10) at −0.10 eV.", "The remaining notes are on the crystal's structure and ground state.", "Another structure of this formula, one from OQMD in space group Fmmm too but with its atoms arranged differently, lies 14 meV per atom below the crystal."]}, "run_times": {"this_property": ["Our DFT code, r²SCAN single point with density of states, 2 runs (12 atoms, 6×6×6 k-mesh, 12×12×12 k-mesh for the density of states): 34 to 41 s each on 16 vCPUs (AMD EPYC).", "Of these, the runs added for the analysis of the shells (methods run: r²SCAN) used 11 vCPU-minutes.", "Of these, the runs added for the analysis of the Fermi level (methods run: r²SCAN) used 9.1 vCPU-minutes.", "A calculation may also rest on runs that weren't added for it."]}}